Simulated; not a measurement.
{"formula": "EuS", "space_group": "Fm-3m", "property": "the elastic constants, and the bulk, shear and Young's moduli", "method": {"name": "small strains, starting from the crystal as relaxed in LDA", "program": "our DFT code", "run_in": "LDA", "as_run": ["Our DFT code strained the relaxed crystal, in LDA."], "in_general": "The cell is strained slightly along each independent direction, its atoms are relaxed, and the elastic constants are read from the stresses, in the ground state's own method and magnetic order. The moduli are Hill's means for a dense polycrystal at 0 K. They say how a perfect crystal gives at first, and nothing of when it yields or breaks. Our DFT code, VASP or ABINIT gives the forces and stresses, and our own scripts fit the constants to them. Outside our DFT code they also relax the atoms, and they correct VASP's stress for its cutoff.", "caveats": ["The ground state's runs didn't search the filling of the open d or f shell, so a state of lower energy, perhaps with a gap, may have been missed."]}, "notes": ["Our DFT code strained the relaxed crystal, in LDA."], "values": {"bulk_modulus_in_GPa": 68, "shear_modulus_in_GPa": 49, "Young's_modulus_in_GPa": 118}, "structure": {"cell": {"a": 5.654}, "sites": [["Eu", "4a", 0, 0, 0], ["S", "4b", 0.5, 0.5, 0.5]], "relaxed_in": "LDA", "starting_structure": "a measured one from the Crystallography Open Database"}, "notes_on_the_results": {"notes": ["Elastic constants in GPa (atoms relaxed under strains of about 2%): C₁₁ = 186, C₁₂ = 8.9, C₄₄ = 31.8.", "A polycrystal, by Hill's mean: bulk modulus 68.0 GPa, shear modulus 48.6 GPa, Young's modulus 118 GPa, Poisson's ratio 0.21."]}, "run_times": {"this_calculation": ["Our DFT code, LDA relaxation in a fixed cell for the elastic constants, 2 runs (2 atoms, 21×21×21 k-mesh, spin-polarised, 1 step): 17 to 18 s each on 16 vCPUs (Intel Xeon).", "Our DFT code, LDA relaxation in a fixed cell for the elastic constants (2 atoms, 21×21×21 k-mesh, spin-polarised, 1 step): 14 s on 4 vCPUs (Intel Xeon).", "Together these used 10 vCPU-minutes."]}}